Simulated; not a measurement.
{"formula": "SrAg2CuF6", "space_group": "P2_1/c", "property": "orbital make-up of the electronic states", "method": {"name": "r²SCAN+U (U = 3 eV on Cu), with Löwdin's projections of the states", "program": "our DFT code", "known_error": "In our tests on eleven compounds of Cr to Ni, VASP's U, which acts on other orbitals than our DFT code's, gave the d states 1 to 9 points more of the valence edge, in one made the lowest empty state another band's, and moved the d states' centre up by up to 0.4 eV and the anion's p down by up to 0.6 in the five where those were compared, while another choice of orbitals often changes a share by 10 to 60% of itself."}, "notes": ["Our DFT code projects the states on free atoms' orbitals, made orthogonal by Löwdin's method, and our own script averages over energy, so counts and shares are approximate.", "A shell's centre is the mean energy of the middle 80% of its filled states, over all its element's atoms, and its marks are the means around their 10% and 90% points. Its count includes its share of the bonds, so a formally empty shell has one too.", "What a shell has below the lowest energy that is counted, as in the 2s bands of N, O and F, is left out, so its count can be short.", "Energies are from the valence-band top, and states are counted down to −12 eV. A shell may have gaps between its marks, so its centre is a mean and needn't be a level. Weight in a distant band can pull a mark far out, and the centre too.", "The U lowers the filled states of the shell that it acts on and raises the empty ones, so these figures depend on its size.", "The shares of the highest filled and the lowest empty state are means over any states that are degenerate with them. Those within 0.3 eV can differ, since a flatter band nearby can outweigh that state.", "The rest of the states lies in shells that aren't named, such as most elements' outer s, or in no orbital, as between the atoms. Most metals' empty p shells aren't projected on, so their neighbours' counts and shares take in part of that weight.", "The empty d shell of Sr is projected on for the shares, and not for the counts.", "The d shell of Sr is wide enough to take in part of the neighbours' states, so its weight in the filled states can be too high.", "The remaining notes are on the crystal's structure and ground state.", "In our tests on five chlorides and bromides, the gap in r²SCAN with a U was up to 1.5 eV too narrow. We have tested no fluoride, whose gap may be several eV too narrow.", "r²SCAN+U can choose the wrong magnetic order, or give one to a crystal that really has none.", "Where Cu is beyond divalent, the gap and the moments can be false: r²SCAN with a U gave both to LaCuO₃, whose films are paramagnetic metals (Wang et al., arXiv:2504.07369, 2025)."], "caution": "The crystal's structure or ground state is in some doubt; see the notes after the results.", "values": {"filled_shells": {"Ag 4d": {"electrons_per_atom": 9.9, "centre_eV": -0.93, "lower_mark_eV": -2.7, "upper_mark_eV": -0.3}, "Cu 3d": {"electrons_per_atom": 9.1, "centre_eV": -3.61, "lower_mark_eV": -6.0, "upper_mark_eV": -1.7}, "F 2p": {"electrons_per_atom": 5.7, "centre_eV": -3.72, "lower_mark_eV": -5.2, "upper_mark_eV": -1.8}}, "shares_within_0.3_eV_of_the_valence_band_top_percent": {"Ag 4d": 74, "F 2p": 24, "Cu 3d": 1, "the rest": 1}, "shares_within_0.3_eV_of_the_conduction_band_bottom_percent": {"Cu 3d": 78, "F 2p": 17, "Sr 4d": 1, "Ag 4d": 1, "the rest": 4}, "shares_of_the_highest_filled_state_percent": {"Ag 4d": 71, "F 2p": 28, "the rest": 1}, "shares_of_the_lowest_empty_state_percent": {"Cu 3d": 79, "F 2p": 15, "Sr 4d": 1, "Ag 4d": 1, "the rest": 4}, "other_spins_edge_below_the_valence_band_top_eV": 0.02, "other_spins_edge_above_the_conduction_band_bottom_eV": 0.19, "top_and_bottom_have_opposite_spins": true}, "structure": {"cell": {"a": 5.782, "b": 5.846, "c": 10.073, "beta": 120.51}, "sites": [["Ag", "4e", 0.2794, 0.0519, 0.7582], ["Sr", "2a", 0, 0, 0], ["Cu", "2d", 0.5, 0, 0.5], ["F", "4e", 0.1295, 0.0675, 0.2638], ["F", "4e", 0.3059, 0.6844, 0.0685], ["F", "4e", 0.3982, 0.2292, 0.0706]], "relaxed_in": "r²SCAN+U (U = 3 eV on Cu)", "starting_structure": "a calculated one from the Alexandria database"}, "ground_state": {"method": "r²SCAN+U", "program": "our DFT code", "energy_above_hull_meV_per_atom": 70, "magnetic_order": "ferromagnetic", "kind_of_order_is_decided_in_this_method": false}, "notes_on_the_results": {"notes": ["The remaining notes are on the crystal's structure and ground state.", "The magnetic order is undecided, since the lowest states are too close to rank with confidence.", "The electrons with a U may settle in several states, and this is the lowest that a search found in this cell."]}, "run_times": {"this_property": ["Our DFT code, r²SCAN+U single point with density of states, 2 runs (20 atoms, 75 k-points, 700-point k-mesh for the density of states, spin-polarised): 1.7 to 2.3 min each on 16 vCPUs (AMD EPYC).", "Of these, the runs added for the analysis of the shells (methods run: r²SCAN+U) used 27 vCPU-minutes.", "Of these, the runs added for the analysis of the band edges (methods run: r²SCAN+U) used 36 vCPU-minutes.", "A calculation may also rest on runs that weren't added for it."]}}